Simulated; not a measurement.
{"formula": "C18H17NO4", "space_group": "P2_1", "property": "electric field gradients and quadrupole couplings", "method": {"name": "r²SCAN+rVV10", "program": "dft", "known_error": "In our tests on 74 crystals, 83 quadrupole couplings of various elements lay typically 10% from the measured ones, and within 25% four times in five, though small ones can be far off."}, "notes": ["The gradients are for atoms at rest. Vzz is the tensor's principal value of largest size. A coupling is the size of eQVzz/h, for the isotope's tabulated quadrupole moment Q (Stone, IAEA, INDC(NDS)-0833, 2021). A site's number counts its element's sites in the structure's order.", "Our tests had no ²H, and no ¹⁴N in a molecule. Where water or a CH₃, NH₃ or NH₄ group turns, a measured coupling is an average, and can be far smaller.", "The remaining notes are on the crystal's structure and ground state.", "In a crystal of molecules, the gap in r²SCAN+rVV10 was typically 35 to 45% narrower than by G₀W₀ in our tests."], "caution": "Some of these results are doubtful; see the notes after them.", "values": {"sites": {"C1": {"Vzz_1e21_V_per_m2": 2.48, "asymmetry": 0.58}, "C2": {"Vzz_1e21_V_per_m2": 2.94, "asymmetry": 0.36}, "C3": {"Vzz_1e21_V_per_m2": 2.84, "asymmetry": 0.18}, "C4": {"Vzz_1e21_V_per_m2": 4.66, "asymmetry": 0.27}, "C5": {"Vzz_1e21_V_per_m2": -3.21, "asymmetry": 0.94}, "C6": {"Vzz_1e21_V_per_m2": 0.88, "asymmetry": 0.27}, "C7": {"Vzz_1e21_V_per_m2": 0.81, "asymmetry": 0.14}, "C8": {"Vzz_1e21_V_per_m2": 3.07, "asymmetry": 0.09}, "C9": {"Vzz_1e21_V_per_m2": 3.65, "asymmetry": 0.36}, "C10": {"Vzz_1e21_V_per_m2": 2.74, "asymmetry": 0.17}, "C11": {"Vzz_1e21_V_per_m2": 2.7, "asymmetry": 0.11}, "C12": {"Vzz_1e21_V_per_m2": 3.02, "asymmetry": 0.1}, "C13": {"Vzz_1e21_V_per_m2": 1.98, "asymmetry": 0.92}, "C14": {"Vzz_1e21_V_per_m2": 2.6, "asymmetry": 0.23}, "C15": {"Vzz_1e21_V_per_m2": -2.44, "asymmetry": 0.76}, "C16": {"Vzz_1e21_V_per_m2": 3.33, "asymmetry": 0.92}, "C17": {"Vzz_1e21_V_per_m2": -3.42, "asymmetry": 0.64}, "C18": {"Vzz_1e21_V_per_m2": 2.09, "asymmetry": 0.32}, "H1": {"Vzz_1e21_V_per_m2": 2.8, "asymmetry": 0.04, "isotope": "2H", "quadrupole_coupling_size_MHz": 0.194, "highest_NQR_line_MHz": 0.147}, "H2": {"Vzz_1e21_V_per_m2": 2.81, "asymmetry": 0.03, "isotope": "2H", "quadrupole_coupling_size_MHz": 0.194, "highest_NQR_line_MHz": 0.147}, "H3": {"Vzz_1e21_V_per_m2": 2.87, "asymmetry": 0.07, "isotope": "2H", "quadrupole_coupling_size_MHz": 0.198, "highest_NQR_line_MHz": 0.152}, "H4": {"Vzz_1e21_V_per_m2": 2.85, "asymmetry": 0.03, "isotope": "2H", "quadrupole_coupling_size_MHz": 0.197, "highest_NQR_line_MHz": 0.149}, "H5": {"Vzz_1e21_V_per_m2": 2.92, "asymmetry": 0.03, "isotope": "2H", "quadrupole_coupling_size_MHz": 0.202, "highest_NQR_line_MHz": 0.153}, "H6": {"Vzz_1e21_V_per_m2": 2.74, "asymmetry": 0.05, "isotope": "2H", "quadrupole_coupling_size_MHz": 0.189, "highest_NQR_line_MHz": 0.144}, "H7": {"Vzz_1e21_V_per_m2": 2.78, "asymmetry": 0.03, "isotope": "2H", "quadrupole_coupling_size_MHz": 0.192, "highest_NQR_line_MHz": 0.146}, "H8": {"Vzz_1e21_V_per_m2": 2.66, "asymmetry": 0.04, "isotope": "2H", "quadrupole_coupling_size_MHz": 0.184, "highest_NQR_line_MHz": 0.14}, "H9": {"Vzz_1e21_V_per_m2": 2.97, "asymmetry": 0.11, "isotope": "2H", "quadrupole_coupling_size_MHz": 0.205, "highest_NQR_line_MHz": 0.159}, "H10": {"Vzz_1e21_V_per_m2": 2.83, "asymmetry": 0.02, "isotope": "2H", "quadrupole_coupling_size_MHz": 0.195, "highest_NQR_line_MHz": 0.148}, "H11": {"Vzz_1e21_V_per_m2": 2.87, "asymmetry": 0.06, "isotope": "2H", "quadrupole_coupling_size_MHz": 0.198, "highest_NQR_line_MHz": 0.152}, "H12": {"Vzz_1e21_V_per_m2": 2.78, "asymmetry": 0.04, "isotope": "2H", "quadrupole_coupling_size_MHz": 0.192, "highest_NQR_line_MHz": 0.146}, "H13": {"Vzz_1e21_V_per_m2": 2.87, "asymmetry": 0.07, "isotope": "2H", "quadrupole_coupling_size_MHz": 0.198, "highest_NQR_line_MHz": 0.152}, "H14": {"Vzz_1e21_V_per_m2": 2.85, "asymmetry": 0.06, "isotope": "2H", "quadrupole_coupling_size_MHz": 0.197, "highest_NQR_line_MHz": 0.151}, "H15": {"Vzz_1e21_V_per_m2": 2.87, "asymmetry": 0.05, "isotope": "2H", "quadrupole_coupling_size_MHz": 0.198, "highest_NQR_line_MHz": 0.151}, "H16": {"Vzz_1e21_V_per_m2": 2.82, "asymmetry": 0.08, "isotope": "2H", "quadrupole_coupling_size_MHz": 0.195, "highest_NQR_line_MHz": 0.15}, "H17": {"Vzz_1e21_V_per_m2": 2.95, "asymmetry": 0.04, "isotope": "2H", "quadrupole_coupling_size_MHz": 0.204, "highest_NQR_line_MHz": 0.155}, "O1": {"Vzz_1e21_V_per_m2": -15.4, "asymmetry": 0.1, "isotope": "17O", "quadrupole_coupling_size_MHz": 9.52, "highest_NQR_line_MHz": 2.85}, "O2": {"Vzz_1e21_V_per_m2": 14.9, "asymmetry": 0.62, "isotope": "17O", "quadrupole_coupling_size_MHz": 9.25, "highest_NQR_line_MHz": 2.6}, "O3": {"Vzz_1e21_V_per_m2": -13.6, "asymmetry": 0.35, "isotope": "17O", "quadrupole_coupling_size_MHz": 8.43, "highest_NQR_line_MHz": 2.47}, "O4": {"Vzz_1e21_V_per_m2": 13.5, "asymmetry": 0.11, "isotope": "17O", "quadrupole_coupling_size_MHz": 8.34, "highest_NQR_line_MHz": 2.5}, "N": {"Vzz_1e21_V_per_m2": -8.13, "asymmetry": 0.08, "Vzz_axis": "at 89° to its shortest bond (to C)", "isotope": "14N", "quadrupole_coupling_size_MHz": 4.02, "highest_NQR_line_MHz": 3.09}}}, "structure": {"cell": {"a": 5.33, "b": 12.616, "c": 10.821, "beta": 92.23}, "sites": [["C", "2a", -0.0088, 0, 0.189], ["C", "2a", 0.0426, 0.5913, 0.9], ["C", "2a", 0.0418, 0.8233, 0.3434], ["C", "2a", 0.0398, 0.0686, 0.9652], ["C", "2a", 0.0576, 0.2411, 0.2409], ["C", "2a", 0.1245, 0.9566, 0.9411], ["C", "2a", 0.1585, 0.6065, 0.1286], ["C", "2a", 0.1693, 0.3339, 0.7354], ["C", "2a", 0.1693, 0.3917, 0.3702], ["C", "2a", 0.1943, 0.4221, 0.8115], ["C", "2a", 0.2031, 0.9885, 0.2671], ["C", "2a", 0.2274, 0.9007, 0.3445], ["C", "2a", 0.2337, 0.3241, 0.2799], ["C", "2a", 0.2755, 0.5563, 0.4993], ["C", "2a", 0.2872, 0.2058, 0.046], ["C", "2a", 0.3161, 0.479, 0.4125], ["C", "2a", 0.3664, 0.089, 0.5914], ["C", "2a", 0.4803, 0.6275, 0.496], ["H", "2a", 0.034, 0.4025, 0.0529], ["H", "2a", -0.0104, 0.3822, 0.4126], ["H", "2a", 0.0635, 0.7555, 0.4046], ["H", "2a", 0.0886, 0.6019, 0.2218], ["H", "2a", 0.1188, 0.5604, 0.5593], ["H", "2a", 0.2145, 0.688, 0.1098], ["H", "2a", 0.1962, 0.9512, 0.8482], ["H", "2a", 0.2401, 0.6147, 0.9033], ["H", "2a", 0.1895, 0.1148, 0.6256], ["H", "2a", 0.2711, 0.9312, 0.0074], ["H", "2a", 0.3156, 0.2742, 0.7381], ["H", "2a", 0.3245, 0.5562, 0.1243], ["H", "2a", 0.3592, 0.4297, 0.8728], ["H", "2a", 0.3499, 0.0482, 0.2689], ["H", "2a", 0.393, 0.8929, 0.4052], ["H", "2a", 0.4089, 0.3314, 0.2338], ["H", "2a", 0.5097, 0.6975, 0.552], ["O", "2a", 0.1311, 0.7174, 0.7042], ["O", "2a", 0.2615, 0.1362, 0.9532], ["O", "2a", 0.4443, 0.2749, 0.0477], ["O", "2a", 0.4612, 0.9992, 0.6429], ["N", "2a", 0.1103, 0.1835, 0.1337]], "relaxed_in": "r²SCAN+rVV10", "starting_structure": "a measured one from the Crystallography Open Database"}, "ground_state": {"method": "r²SCAN+rVV10", "program": "dft", "energy_above_hull_meV_per_atom": 203, "magnetic_order": "none"}, "notes_on_the_results": {"notes": ["Among the atoms of N, Vzz lies along 2 different directions.", "By Löwdin's projections, N's p orbital along the axis of Vzz holds 1.58 electrons, and the two across it 1.19 each on average. These counts move charge from anions to cations, so they compare only between sites with like neighbours, and to about 0.03 electron. In our tests such counts followed large changes of a gradient, but not always those of about 10%.", "Where the asymmetry is near 1, Vzz's sign and axis say little.", "The remaining notes are on the crystal's structure and ground state.", "Its volume ends 8% smaller than in the measured structure from which it began. The calculation leaves out thermal and zero-point expansion."]}, "run_times": {"this_property": ["r²SCAN+rVV10 single point with electric field gradients (80 atoms, 63 k-points): 47 s on 16 vCPUs (Intel Xeon).", "r²SCAN+rVV10 single point (80 atoms, 63 k-points): 1.7 min on 16 vCPUs (Intel Xeon).", "Together these used 39 vCPU-minutes."]}}